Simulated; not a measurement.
{"formula": "RaWN3", "space_group": "C2/m", "property": "refractive index and optical absorption", "method": {"name": "r²SCAN by independent particles, moved to HSE06's gap, without excitons, local fields, phonons or spin–orbit coupling", "program": "dft", "known_error": "In our tests on 54 crystals with direct gaps over 1.2 eV, it missed the refractive index measured below the gap by 3% on average, while Abbe numbers were about a quarter too high, and absorption near the edge was often only half the measured."}, "notes": ["If p, d or f levels of W form a band edge, spin–orbit coupling mixes them, which can brighten a weak or forbidden transition, though not one that parity forbids, and can shrink the spread between polarisations.", "The onsets share the error of HSE06's gap. In our tests on 150 semiconductors to which it gave 1 to 4 eV, HSE06 missed the measured gap by 0.3 eV on average, and was up to about 1 eV too narrow in ionic ones.", "Coordinates of k are in the reciprocal axes of the conventional cell.", "The remaining notes are on the crystal's structure and ground state.", "Nearly all the compounds of Ra from which the hull is built are copies of like elements' compounds, so a missing competing phase is likelier than usual.", "The gap in r²SCAN is typically 20 to 30% too narrow, by our tests."], "values": {"refractive_index_at_long_wavelengths": 2.72, "electronic_permittivity": 7.42, "refractive_index_at_589_nm": 3.32, "refractive_index_at_589_nm_by_polarisation": {"at 27° from c": 2.71, "along b": 3.04, "at 12° from a": 4.07}, "birefringence_at_long_wavelengths": 0.694, "birefringence_at_589_nm": 1.358, "abbe_number": null, "onset_of_direct_absorption_at_1_per_μm_eV": 2.16, "onset_above_band_gap_eV": 0.09, "onset_of_direct_absorption_at_10_per_μm_eV": 2.4, "direct_absorption_at_589_nm_per_μm": 0, "efficiency_of_an_ideal_solar_cell_0.5_μm_thick_by_direct_absorption_percent": 18.2}, "structure": {"cell": {"a": 13.785, "b": 3.942, "c": 6.695, "beta": 105.08}, "sites": [["Ra", "4i", 0.1025, 0, 0.3164], ["W", "4i", 0.3386, 0, 0.1154], ["N", "4i", 0.1902, 0, 0.9753], ["N", "4i", 0.3552, 0, 0.389], ["N", "4i", 0.4652, 0, 0.0521]], "relaxed_in": "r²SCAN", "starting_structure": "a guess, made by putting other elements into another crystal's structure, with its cell estimated from like compounds, by learned potentials and a fit to DFT's volumes"}, "ground_state": {"method": "r²SCAN", "program": "dft", "energy_above_hull_meV_per_atom": 43, "magnetic_order": "none"}, "notes_on_the_results": {"notes": ["Every transition is moved up by 0.65 eV, which makes the least direct gap 2.16 eV, as in HSE06. The band gap in HSE06 is 2.07 eV, and without phonons nothing is absorbed between the two.", "The transition across r²SCAN's least direct gap, at a point near k = (0.36, 0, −0.19), is weak: its Kane energy 2|p|²/m is 0.28 eV, as a mean over polarisations. The first transition at that point whose mean Kane energy is 1 eV or more lies 1.26 eV higher.", "Some polarisation reaches 1 per μm at 2.16 eV, and at 2.50 eV all of them do, a spread of 0.34 eV. The first polarisation lies along b and the last nearly perpendicular to the ab plane, 90° apart.", "Up to 9 eV, the mean ε₂, smoothed by 0.1 eV, has 5 peaks, of which the lowest in energy and the most prominent are 7.4 at 2.6 eV, 7.3 at 3.1 eV, 6.8 at 3.8 eV and 6.9 at 5.4 eV.", "The mean index rises by 0.6693 from 656 to 486 nm, for an Abbe number of 3.5, which doesn't count, since the crystal absorbs at or near those wavelengths.", "Sunlight (AM1.5G) offers 13.0 mA/cm² above the band gap of 2.07 eV, of which a film 500 nm thick on a mirror, with no reflection at its front, absorbs 11.2 by direct transitions. With only the radiative loss of a perfect absorber with that gap, a film's efficiency would be 18.2%.", "The remaining notes are on the crystal's structure and ground state.", "Another structure of this formula, one built by analogy with a form of BaWN₃, in space group P2_1/c, lies 17 meV per atom below the crystal."]}, "run_times": {"this_property": ["HSE06 single point with band energies (10 atoms, 96 k-points, bands at 6 k-points): 49 s on 16 vCPUs (Intel Xeon).", "r²SCAN single point with independent-particle optics, 2 runs (10 atoms, 96 k-points): 39 s (1 k-point for the optics, 36 empty bands) and 14 min (56 empty bands, k·p interpolation between the k-points) on 4 vCPUs (Intel Xeon).", "Together these used 73 vCPU-minutes."]}}